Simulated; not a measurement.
{"formula": "GaV4S8", "space_group": "F-43m", "property": "the elastic constants, and the bulk, shear and Young's moduli, in a hybrid", "method": {"name": "small strains in a hybrid, starting from the crystal as relaxed in PBE0", "program": "dft", "run_in": "PBE0", "as_run": ["There are no reliable elastic constants in PBE0. The different strains' stresses disagree too much to give reliable elastic constants."], "in_general": "The crystal is strained slightly along each independent direction, in the hybrid that relaxed it and its own magnetic order. Each cell's atoms are relaxed on a coarse k-mesh, and r²SCAN's change of stress on a fine one corrects for that, except in a magnetic or correlated insulator, or where a strain nearly closes r²SCAN's gap. The moduli are Hill's means at 0 K. The DFT code relaxes the crystal and each strained cell's atoms, and gives the stresses. Our own scripts combine them and fit the constants."}, "caution": "Some of these results are doubtful; see the notes after them.", "structure": {"cell": {"a": 9.881}, "sites": [["Ga", "4a", 0, 0, 0], ["V", "16e", 0.3867, 0.3867, 0.3867], ["S", "16e", 0.1341, 0.1341, 0.1341], ["S", "16e", 0.6227, 0.6227, 0.6227]], "relaxed_in": "PBE0", "starting_structure": "a measured one from the Crystallography Open Database"}, "values": {"bulk_modulus_in_GPa": null, "shear_modulus_in_GPa": null, "Young's_modulus_in_GPa": null}, "notes_on_the_results": {"notes": ["There are no reliable elastic constants in PBE0. The different strains' stresses disagree too much to give reliable elastic constants.", "A linear fit to the stresses all the same gives, in GPa, C₁₁ = 69.3, C₁₂ = 41.9, C₄₄ = 33.6 (atoms relaxed under strains of about 1%, averaged over magnetic domains). By those the crystal would be mechanically unstable. These numbers may be far off, and don't count as results."]}, "run_times": {"this_calculation": ["PBE0 relaxation in a fixed cell for the elastic constants (26 atoms, 24 k-points, spin-polarised, 6 steps): 6.3 min on 16 vCPUs (AMD EPYC).", "PBE0 relaxation in a fixed cell for the elastic constants, 6 runs (26 atoms, 24 k-points, spin-polarised): from 5.7 min (6 steps) to 17 min (17 steps) on 32 vCPUs, summing to 65 min.", "Together these used 36 vCPU-hours."]}}